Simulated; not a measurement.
{"formula": "ZnInAsTe", "space_group": "R3m", "property": "point defect", "of": {"defect": "Zn vacancy"}, "method": {"name": "r²SCAN+rVV10 supercell at one k-point, searched from several starting structures in PBEsol, corrected for its size, and set against HSE06's band edges", "program": "VASP 6.6.1, with our DFT code for the band edges and the permittivity, and pydefect 0.10.1 for the correction", "known_error": "This sort of defect wasn't checked systematically, but donors' levels deeper than 0.1 eV were 0.4 eV from measured ones on average, and anion vacancies' 0.6 eV; formation energies were 0.5 eV off for Schottky and Frenkel pairs, nearly all in halides, and a like calculation of neutral oxygen vacancies was 0.8 eV off."}, "notes": ["Charges from +2 to −2 were calculated, in a supercell of 48 atoms whose images lie 11.4 Å apart. There, at one mean-value k-point, away from Γ, VASP relaxed 13 defect structures with PBEsol, and then, with r²SCAN+rVV10, the best at each charge that the defect held. A relaxation stops, often at its first step in the second functional, once it is predicted to gain under 4 meV more in the first or 8 meV in the second, and that gain is counted. One that runs out of steps may have up to 50 meV left. The size correction (after Kumagai and Oba) uses a static permittivity of 12.9.", "At a charge of 0 or above, the vacancy's holes can bond the anions around it in many ways. So further starting structures brought those anions together, or moved one towards the empty site. The most promising new structures, if any, were also relaxed in r²SCAN+rVV10, and count where it finds them clearly lower. A still lower one isn't ruled out.", "Only the nearest neighbours are listed, so longer bonds may be left out.", "The remaining notes are on the crystal's structure and ground state.", "Without spin–orbit coupling, a narrow gap in r²SCAN+rVV10 of a compound of Sb, Te, Hg or Tl can be too wide as well as too narrow.", "With spin–orbit coupling a gap in r²SCAN+rVV10 is usually too narrow, so it needn't be nearer the real one than the gap without."], "structure": {"cell": {"a": 4.303, "c": 21.095}, "sites": [["Zn", "3a", 0, 0, 0], ["In", "3a", 0, 0, 0.4875], ["As", "3a", 0, 0, 0.1149], ["Te", "3a", 0, 0, 0.6227]], "relaxed_in": "r²SCAN+rVV10", "starting_structure": "a calculated one, made by putting other elements into a structure from the Materials Project or the Crystallography Open Database and relaxing it with the learned potential PET-OMat"}, "values": {"host_band_gap_eV": 1.01, "stable_charges": [0, -1, -2], "transition_levels": [{"charges": "0/-1", "above_valence_band_eV": 0.04, "below_conduction_band_eV": 0.98, "kind": "shallow acceptor"}, {"charges": "-1/-2", "above_valence_band_eV": 0.14, "below_conduction_band_eV": 0.87, "kind": "shallow acceptor"}], "formation_energy_with_fermi_level_at_valence_band_top_eV": {"+2": 2.36, "0": 2.31, "-1": 2.34, "-2": 2.48}, "formation_energy_with_fermi_level_in_mid_gap_eV": 1.47, "growth_for_these_energies": {"favours_the_defect": "most", "chemical_potentials_from_elements_at_0_K_eV": {"Zn": -0.81}, "in_equilibrium_with": ["the phases into which the crystal would decompose, in its place", "elemental As", "solid InAs from the Materials Project", "solid ZnTe from the Materials Project", "solid ZnIn₃AsTe₄ (structure by analogy)"]}, "opposite_growth": {"chemical_potentials_from_elements_at_0_K_eV": {"Zn": 0.0}, "in_equilibrium_with": ["the phases into which the crystal would decompose, in its place", "elemental Zn"], "adds_to_formation_energy_eV": 0.8}}, "ground_state": {"method": "r²SCAN+rVV10", "program": "our DFT code", "energy_above_hull_meV_per_atom": 10, "magnetic_order": "none"}, "notes_on_the_results": {"notes": ["Aligned by the mean electrostatic potential, HSE06's valence-band top lies 0.20 eV below r²SCAN+rVV10's, and its conduction-band bottom 0.16 eV above r²SCAN+rVV10's, whose gap is 0.66 eV with the supercell's settings. These values leave out spin–orbit coupling, which narrows the ground state's gap by 0.19 eV. Unless it is said below, a deep level stays put while those edges move, so its depth changes by that edge's shift.", "The level (0/−1) is shallow: no deeper state of its hole was found by a search that began in PBEsol, and a hydrogen-like model with a calculated band mass of 0.43 free-electron masses binds it by roughly 0.035 eV. The level (−1/−2) is shallow: no deeper state of its hole was found by a search that began in PBEsol, and a hydrogen-like model with a calculated band mass of 0.43 free-electron masses binds it by roughly 0.14 eV. No positive state was found to be stable in the gap (though +2 misses by only 0.05 eV).", "At a charge of −2, its nearest As (at first 2.42 Å away) moves about 0.25 Å inwards, and its 3 nearest Te (at first 2.65 Å away) move about 0.15 Å inwards.", "At a charge of +2 it or the atoms near it can rearrange, but the best such structure that was found misses being stable by 0.05 eV where it comes nearest: one Te atom nearby moves 1.7 Å towards the site, and then has 1 As at 2.69 Å, 1 Zn at 2.87 Å and 1 Te at 2.87 Å.", "These energies put the crystal 10 meV per atom above its competing phases of other formulas, which is within the functional's error, so it is taken as level with them, which narrows the chemical potentials' range or fixes them."]}, "run_times": {"this_property": ["Our DFT code, r²SCAN single point, 2 runs (4 atoms): 5 s (108 k-points) and 6 s (392 k-points) on 4 vCPUs.", "Our DFT code, r²SCAN single point with band energies, 5 runs (4 atoms, 196 k-points): from 7 s (bands at 4 k-points) to 19 s (bands at 150 k-points) on 4 vCPUs, summing to 52 s.", "Our DFT code, HSE06 single point with band energies (4 atoms, 196 k-points, bands at 2 k-points): 53 s on 16 vCPUs (AMD EPYC).", "Our DFT code, r²SCAN DFPT Γ-point phonons, permittivity and Born charges with their ground state (4 atoms, 392 k-points, further k-points of its own for the field's response): 73 s on 16 vCPUs (AMD EPYC).", "pydefect, finite-size charge corrections, 9 runs: 2 s each on 4 vCPUs (AMD EPYC), summing to 18 s.", "Its runs, timed or not, include those on the perfect crystal, and any on an element, but not those behind its hull of competing phases."]}}